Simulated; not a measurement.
{"film": "amorphous In–Ga–Zn oxide (In:Ga:Zn = 5:1:3)", "defect": "one added Cl", "series": "Added Cl atoms in amorphous In–Ga–Zn oxide (In:Ga:Zn = 5:1:3), from site to site", "method": "Plane-wave PAW DFT in our DFT code, at the one k-point (¼, ¼, ¼) and at the film's own fixed lattice. r²SCAN found the structures, with the middle of a smooth cutoff at 330 eV in the searches and then at 540 eV. HSE06, DD-PBE0 and HISS are single points at those structures, at 510 eV. DD-PBE0 has 1/ε∞ = 0.255 of exact exchange, by the film's calculated ε∞, and HISS is a double range-separated hybrid. An even number of electrons was relaxed without spin, and then tested for a lower magnetic state in r²SCAN, but not in the hybrids. \"HSE06, relaxed\" is no single point, but has each structure converged again in HSE06. At each charge DFT relaxed starting structures about the site. Where a first round of those gave a form of the wanted sort, with an even number of electrons, a learned potential proposed more. The lowest form of that sort was taken, which needn't be the lowest in the cell. Where hops were searched, it then settled, step by step, into any lower minimum that it reaches with its charge kept, either over less than 0.2 eV or, if that minimum is no hop away, by a way no higher than its lowest hop. The film wasn't annealed about it. Only the ion Cl⁻ was searched, between the film's atoms or in the place of an O that it pushes out. The first starts lay within about 3.5 Å of the chosen O, and were followed wherever they relaxed to. A formation energy has the Fermi level at the same method's conduction edge, counts Cl from ½Cl₂ at rest, and has Kumagai and Oba's correction for a charge's images. The edges are from a 2×2×2 mesh through Γ. Electrons that spread over more than a quarter of the atoms are the band's, and give no value. Atoms' charges and spins, lengths and harmonic wavenumbers are r²SCAN's, the last with all but the defect's own atoms held. A free energy adds the ideal gases, those atoms' modes and an O₂'s spin states, less the chosen O's three modes for each O of the film that those atoms include or replace, and no other change in the film's vibrations or edges. To see whether the glass itself had relaxed, each of r²SCAN's forms was undone and relaxed, which can miss a gain. A form one hop away wasn't, and may include one. It's the end of a hop that was recorded, and others may end lower. In, Ga and Zn count as bonded to O, F or N within 2.65, 2.35 and 2.5 Å, and to Cl within 0.35 more. Two anions are bonded within 2.1 Å, or 2.3 with Cl. A metal's count of O leaves out an added O₂. Its bond to O is broken or made if it passes that length by 0.15 Å on both sides. Coordinates are in Å from the middle of the defect's anions, or from the O that has most of a lone hole, as are a form's distances to the chosen site and to other forms. The film's change leaves out any atom that is added or taken out, with its bonds.", "film's_making": "The film is modelled by 6 cubic, periodic and stoichiometric cells of 168 atoms, with no surface and no hydrogen of their own. A learned potential cooled each from a melt, at 10 K/ps from 1,900 to 700 K, at no pressure. 2 more of this film's cells were dropped for beginning to crystallise. r²SCAN relaxed the cells to zero pressure, though a cube keeps a shear stress of about 1 GPa, and aged them: it put a vacancy (neutral, and +2) or a proton at each O, or a hydride beside each metal atom, relaxed, undid that and relaxed again, and kept any form that was over 0.04 eV lower with no O–O or metal–metal bond. A wider search can still find lower ones. A sputtered or ALD film isn't made so, and its structure may differ.", "known_errors": "At 30 sites of ten such defects in three compositions, r²SCAN's search was repeated with up to twice the starts and other random shakes. Of their 55 forms, 51 kept their energy within 0.05 eV. The other four differed by 0.3 to 0.5 eV (20 to 35% of r²SCAN's mean gap), two each way, so a search can miss a lower form. In cells four times as large, relaxed again in r²SCAN at the lower cutoff and with no new search, 55 formation energies moved by 0.13 eV, and 39 levels by 0.12 (root mean squares; both about 9% of that gap). Those of charged added O, of two holes and of two trapped electrons moved by up to 0.5. At the same structures, 16 r²SCAN levels differed in VASP by 0.04 eV, and 47 formation energies by 0.08 (root mean squares; 3 and 6% of that gap).", "lab_check": "No energy or level of this defect in an amorphous film was compared with a measurement, so those and their trends with composition are unchecked. In crystals, the enthalpies of making ZnCl₂, GaCl₃ and InCl₃ from their metals' oxides and Cl₂, with O₂ given off, were compared with measured ones, at 298 K and with r²SCAN's harmonic modes. HSE06's were 0.06 eV off for each Cl (a root mean square; 25% of these small enthalpies), within our bar of 0.2 eV, r²SCAN's 28%, DD-PBE0's 24% and HISS's 9%. HSE06's changes between metals were off by 12% of the measured changes, within our bar of 50%. None has dispersion, which would lower these open crystals, so errors may cancel there. HSE06's gap of amorphous InGaZnO₄ is 21% under measured ones, and DD-PBE0's and HISS's are 8 to 9% over.", "cell": {"atoms": "In40 Ga8 Zn24 O96", "side_Å": 13.02, "film's_density_g/cm³": 6.31}, "site": "cell 4, site 110, an O that was chosen at random, apart from its cell's others", "cell's_gap_eV": {"r²SCAN": 1.19, "HSE06": 2.26, "DD-PBE0": 3.0, "HISS": 3.17, "HSE06, relaxed": 2.32}, "calculated_static_permittivity_in_the_correction": 14.3, "charges": [{"charge": "−1", "starting_structures": "45", "it_is": "a chloride ion", "its_anions": [{"atom": "Cl", "its_metals_(and_how_many_O_each_has)": "Zn at 2.49 Å (4 O), Zn at 2.72 Å (4 O), In at 2.74 Å (5 O)", "Bader_charge_e": -0.7}], "from_the_chosen_site_Å": 5.11, "film's_change": {"furthest_move": "O by 0.73 Å", "move_over_0.5_Å": "1 O", "bonds_broken": "1 In–O", "bonds_made": "1 In–O"}, "atoms_within_3.5_Å_xyz": "Cl 0.00 0.00 0.00; Zn -1.45 -1.20 -1.62; Zn 1.46 -2.15 -0.78; In 0.94 1.02 -2.37; O 0.31 -1.28 2.48; O -0.49 -2.71 -0.63; O 0.40 2.60 -1.04; O -1.47 1.72 1.80; Zn -0.28 0.55 2.85; Ga -0.99 2.79 0.19; O -1.09 0.52 -2.75; O 2.71 -1.21 0.44; Zn -0.95 -2.67 1.23; In -2.98 0.43 0.90; O 1.57 -1.32 -2.56; O -3.04 -1.18 -0.45; Ga 2.20 -1.26 2.17; O -2.64 2.08 -0.41", "its_own_atoms'_wavenumbers_cm⁻¹": [243, 220, 158], "formation_energy_eV": {"r²SCAN": -0.28, "HSE06": -0.14, "DD-PBE0": -0.49, "HISS": -0.65, "HSE06, relaxed": -0.2}, "of_which_the_images'_correction_in_r²SCAN_eV": 0.08, "to_add_for_a_free_energy_eV": {"against": "1 bar of Cl₂", "100 °C": 0.35}}], "note_on_the_runs": "A run of rough relaxations has up to four, with the time of all and the steps of the longest.", "run_times": ["rough r²SCAN relaxations of a search, in our DFT code, 13 runs (168 to 169 atoms): 85 to 1,276 s each on 4 vCPUs (AMD EPYC, Intel Xeon).", "relaxations with a learned potential, and not DFT (169 atoms): 7 s on one shared H100.", "r²SCAN relaxation and single point, in our DFT code, 2 runs (168 to 169 atoms): 185 to 633 s each on 8 vCPUs (AMD EPYC, Intel Xeon).", "single points in HSE06, DD-PBE0, HISS, with the search for lower states, in our DFT code (169 atoms): 51 s on one H100.", "HSE06 relaxation and single point, in our DFT code (169 atoms): 26 s on one H100.", "r²SCAN force constants by finite differences, in our DFT code, 2 runs (168 to 169 atoms): 161 to 218 s each on 8 vCPUs (AMD EPYC).", "the molecule Cl₂ in each method, with its modes, in our DFT code (2 atoms): 215 s on 8 vCPUs (AMD EPYC 9755).", "rough r²SCAN relaxations of a search, in our DFT code (168 atoms): 12 s on one H200.", "r²SCAN relaxation and single point, in our DFT code (168 atoms): 15 s on one H200.", "single points in HSE06, DD-PBE0, HISS, with the search for lower states, in our DFT code (168 atoms): 44 s on one H200.", "HSE06 relaxation and single point, in our DFT code (168 atoms): 25 s on one H200.", "single points in r²SCAN, HSE06, DD-PBE0, HISS, with the search for lower states, in our DFT code (168 atoms): 146 s on one H200.", "single points in HSE06, with the search for lower states, in our DFT code (168 atoms): 41 s on one H200."]}